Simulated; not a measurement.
{"formula": "Ca2Pd2Pt", "space_group": "C2/c", "property": "relaxed structure and formation energy", "method": {"name": "r²SCAN", "program": "our DFT code", "known_error": "On alloys and other crystals with few anions or none in our tests, it missed measured formation enthalpies by 0.05 eV per atom and volumes by 1.5% on average. Its competing phases and elements may have used any of our builds. Put on one zero, their energies agreed within 0.13 meV per atom in nine of ten, but about one magnetic run in fifty ended in another state."}, "notes": ["A learned potential took the relaxation's first steps, and DFT finished it. No distortion of lower symmetry was looked for, except any that an order of spins or orbitals brings, so the crystal may be unstable against one.", "The values with spin–orbit coupling rest on a further run, with no atom moved. All the others leave it out. In our tests on six compounds, our DFT code and VASP differed by 0.01 eV per atom on average in the coupling's effect on the formation energy.", "The hull is built from a list of measured and predicted phases of these elements, in the same method. Most of those were relaxed by a learned potential and then loosely by DFT, which in a few left the potential's cell as it was.", "In our tests the cohesive energies of 22 transition metals missed by 0.4 eV per atom on average, and a compound carries its elements' errors in proportion.", "The states at the Fermi level are averaged over about 0.1 eV.", "The formation energy is relative to fcc Ca, fcc Pd (ferromagnetic in r²SCAN, unlike the real metal; the moments lower that metal by about 10 meV per Pd atom) and fcc Pt."], "structure": {"cell": {"a": 9.455, "b": 5.564, "c": 8.099, "beta": 105.62}, "sites": [["Ca", "8f", 0.151, 0.1366, 0.1516], ["Pd", "8f", 0.1272, 0.3741, 0.4971], ["Pt", "4e", 0, 0.6955, 0.25]], "relaxed_in": "r²SCAN", "before_relaxation": {"source": "a calculated one from the Alexandria database", "space_group": "C2/c", "cell": {"a": 9.585, "b": 5.618, "c": 8.108, "beta": 106.03}, "sites": [["Ca", "8f", 0.1515, 0.1361, 0.1514], ["Pd", "8f", 0.1269, 0.3742, 0.4961], ["Pt", "4e", 0, 0.7008, 0.25]]}}, "values": {"formation_energy_eV_per_atom": -0.763, "energy_above_hull_meV_per_atom": 55, "cohesive_energy_eV_per_atom": 4.37, "band_gap_eV": 0.0, "states_at_fermi_level_per_eV_per_atom": 0.32, "unenhanced_sommerfeld_coefficient_mJ_per_K2_per_mol_of_atoms": 0.76, "density_g_per_cm3": 7.9, "volume_Å3_per_atom": 20.52, "magnetic_order": "none", "formation_energy_with_spin_orbit_eV_per_atom": -0.744, "band_gap_with_spin_orbit_eV": 0.0, "states_at_fermi_level_with_spin_orbit_per_eV_per_atom": 0.34, "dimensions_of_bonding": 3, "is_polar": false, "nearest_neighbours_Å": {"Pd–Pt": 2.67, "Ca–Pd": 2.9}, "neighbours": {"Ca": "6 Pd at 2.90 to 3.16 Å, 4 Pt at 3.05 to 3.60 Å and 5 Ca at 3.49 to 3.69 Å", "Pd": "2 Pt at 2.67 and 2.71 Å, 2 Pd at 2.69 and 2.80 Å and 6 Ca at 2.90 to 3.16 Å", "Pt": "4 Pd (2 at 2.67 and 2 at 2.71 Å) and 6 Ca (2 at 3.05, 2 at 3.20 and 2 at 3.31 Å)"}, "lowest_mixture_of_other_formulas": [{"formula": "CaPd2", "space_group": "Fd-3m", "share_of_atoms": 0.6, "formation_energy_eV_per_atom": -0.716, "structure_is_from": "the Materials Project"}, {"formula": "CaPt", "space_group": "P6_3/mmc", "share_of_atoms": 0.4, "formation_energy_eV_per_atom": -0.971, "structure_is_by_analogy": true}], "energy_above_that_mixture_meV_per_atom": 55}, "notes_on_the_results": {"notes": ["Another structure of this formula, one from Alexandria in space group Immm, lies 23 meV per atom below the crystal. That structure has a formation energy of −0.786 eV per atom and 20.8 Å³ per atom, and is listed with 5 atoms in its primitive cell. On its own mesh of k-points, that structure's gap is zero in r²SCAN.", "No lower state came from starting with parallel or opposed spins."]}, "run_times": {"relaxation_and_ground_state": ["The learned potential PET-MAD, first guess at the structure, which DFT may not use (10 atoms): 12 s on 4 vCPUs (Intel Xeon).", "Our DFT code, r²SCAN single point, 3 runs (10 atoms): from 16 s (48 k-points, spin-polarised) to 21 s (240 k-points, light settings) on 4 vCPUs (Intel Xeon), summing to 55 s.", "Our DFT code, r²SCAN single point, 9 runs: from 15 s (10 atoms, 192 k-points, spin-polarised, light settings) to 67 s (20 atoms, 120 k-points, spin-polarised, light settings) on 16 vCPUs (Intel Xeon), summing to 4.7 min.", "Our DFT code, r²SCAN relaxation (10 atoms, 196 k-points, 5 steps): 19 s on 16 vCPUs (Intel Xeon).", "Our DFT code, r²SCAN single point with band energies (10 atoms, 245 k-points, bands at 297 k-points): 18 s on 16 vCPUs (Intel Xeon).", "Our DFT code, r²SCAN single point with density of states (10 atoms, 98 k-points, 784-point k-mesh for the density of states): 16 s on 16 vCPUs (Intel Xeon).", "Our DFT code, r²SCAN+SOC single point with density of states (10 atoms, 98 k-points, 784-point k-mesh for the density of states): 69 s on 16 vCPUs (Intel Xeon).", "Together these used 1.9 vCPU-hours."]}}